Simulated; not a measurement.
{"formula": "EuCuSn2", "space_group": "Cmcm", "property": "orbital make-up of the electronic states", "method": {"name": "r²SCAN, with Löwdin's projections of the states", "program": "our DFT code", "known_error": "In our tests on 61 crystals, our DFT code and VASP agreed within 0.05 eV on a centre and 1 point on a share nine times in ten, but another choice of orbitals often changes a share by 10 to 60% of itself, and typically moves a centre by 0.1 eV, or by 0.3 for an early metal's d and 0.7 for a metal's p."}, "notes": ["Our DFT code projects the states on free atoms' orbitals, made orthogonal by Löwdin's method, and our own script averages over energy, so counts and shares are approximate.", "A shell's centre is the mean energy of the middle 80% of its filled states, over all its element's atoms, and its marks are the means around their 10% and 90% points. Its count includes its share of the bonds, so a formally empty shell has one too.", "Energies are from the Fermi level, and states are counted down to −12 eV, or −17 for Eu 5d, Sn 5s and Sn 5p. A shell may have gaps between its marks, so its centre is a mean and needn't be a level. Weight in a distant band can pull a mark far out, and the centre too.", "Densities of states are of both spins, and are converged to about 5%, except beside narrow peaks and in dips. Those at the Fermi level are averaged over about 0.1 eV, so beside a steep edge they take in its tail.", "The rest of the states lies in shells that aren't named, such as most elements' outer s, or in no orbital, as between the atoms. Most metals' empty p shells aren't projected on, so their neighbours' counts and shares take in part of that weight.", "The d shell of Eu is wide enough to take in part of the neighbours' states, so its weight in the filled states and at the Fermi level can be too high.", "These states are calculated without spin–orbit coupling, which would split Eu 4f and Sn 5p.", "The remaining notes are on the crystal's structure and ground state.", "r²SCAN puts Eu's filled 4f levels too high, which narrows the gap of a compound of divalent Eu or closes it, and its volume can be 5% too small.", "r²SCAN can choose the wrong magnetic order in a metal."], "caution": "The crystal's structure or ground state is in some doubt; see the notes after the results.", "values": {"filled_shells": {"Eu 5d": {"electrons_per_atom": 1.7, "centre_eV": -2.9, "lower_mark_eV": -8.2, "upper_mark_eV": -0.4}, "Eu 4f": {"electrons_per_atom": 6.9, "centre_eV": -0.34, "lower_mark_eV": -0.5, "upper_mark_eV": -0.2}, "Cu 3d": {"electrons_per_atom": 9.7, "centre_eV": -3.45, "lower_mark_eV": -4.1, "upper_mark_eV": -2.6}, "Sn 5s": {"electrons_per_atom": 1.4, "centre_eV": -7.64, "lower_mark_eV": -9.9, "upper_mark_eV": -2.9}, "Sn 5p": {"electrons_per_atom": 2.9, "centre_eV": -2.87, "lower_mark_eV": -6.7, "upper_mark_eV": -0.7}}, "states_at_the_fermi_level_per_eV_per_atom": 0.46, "mean_states_per_eV_per_atom_in_ranges_from_the_fermi_level": {"−1.5 to 0 eV": 1.58, "−0.3 to 0 eV": 1.82, "0 to 0.3 eV": 0.4, "0 to 1.5 eV": 0.32}, "shares_at_the_fermi_level_percent": {"Eu 4f": 34, "Sn 5p": 31, "Eu 5d": 21, "Cu 3d": 6, "Sn 5s": 5, "the rest": 4}, "states_at_the_fermi_level_per_eV_per_atom_of_its_element": {"Eu 5d": 0.38, "Eu 4f": 0.61, "Cu 3d": 0.1, "Sn 5s": 0.045, "Sn 5p": 0.29}}, "structure": {"cell": {"a": 4.503, "b": 19.188, "c": 4.522}, "sites": [["Eu", "4c", 0, 0.108, 0.25], ["Cu", "4c", 0, 0.3249, 0.25], ["Sn", "4c", 0, 0.4567, 0.25], ["Sn", "4c", 0, 0.7491, 0.25]], "relaxed_in": "r²SCAN", "starting_structure": "a calculated one from the Materials Project"}, "ground_state": {"method": "r²SCAN", "program": "our DFT code", "energy_above_hull_meV_per_atom": 0, "magnetic_order": "antiferromagnetic"}, "notes_on_the_results": {"notes": ["Within 1.5 eV of the Fermi level the density of states, per eV and atom and averaged over about 0.1 eV, is highest (7.34) at −0.35 eV. It stays above half of that from −0.42 to −0.23 eV. Within 1.5 eV of the Fermi level it is lowest (0.23) at +0.75 eV.", "The remaining notes are on the crystal's structure and ground state.", "Spin–orbit coupling takes the ground state's density of states at the Fermi level from 0.46 to 0.66 per eV per atom. So large a change may come from a sharp peak, and is then unreliable."]}, "run_times": {"this_property": ["Our DFT code, r²SCAN single point with density of states (16 atoms, 144 k-points, 847-point k-mesh for the density of states, spin-polarised): 3.4 min on 16 vCPUs (AMD EPYC)."]}}